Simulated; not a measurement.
{"formula": "MgGa2S4", "space_group": "C2/c", "property": "the electronic and static permittivities, Born charges and optical vibrations at Γ", "method": {"name": "the dielectric response, starting from the crystal as relaxed in BLYP", "program": "our DFT code", "run_in": "BLYP", "as_run": ["Our DFT code calculated the response to a field and the vibrations at Γ by perturbation theory in BLYP, for the relaxed crystal. The k-mesh may be coarse for the vibrations. It wasn't refined further, since a small error in their forces would change the static permittivity by under 4%."], "by_quantity": ["birefringence: BLYP, of the electrons alone, at long wavelengths; in size", "refractive index: BLYP, of the electrons alone, at long wavelengths"], "in_general": "Perturbation theory gives the electronic permittivity and, except in most magnets, the Born charges. Where it can't take the ground state's functional, another stands in. Harmonic vibrations give the ions' part. Against measurements, r²SCAN's electronic permittivity was typically 5% off (HSE06's 2%), at worst 31% high or 66% low, and the top frequency 3%. Across 120 crystals, r²SCAN's static permittivity was typically 4% off below 20, and 21% above. Our DFT code gives the electrons' response and force constants. A repeat uses VASP. Our own scripts take slopes where runs give only forces or Berry phases, impose symmetry and sum rules, find the modes, and apply Gonze and Lee's formulas."}, "notes": ["Our DFT code calculated the response to a field and the vibrations at Γ by perturbation theory in BLYP, for the relaxed crystal. The k-mesh may be coarse for the vibrations. It wasn't refined further, since a small error in their forces would change the static permittivity by under 4%."], "structure": {"cell": {"a": 13.282, "b": 23.242, "c": 6.582, "beta": 108.14}, "sites": [["Mg", "4e", 0, 0.0447, 0.25], ["Mg", "4e", 0, 0.2202, 0.25], ["Mg", "4e", 0, 0.8707, 0.25], ["Ga", "8f", 0.1872, 0.2994, 0.8554], ["Ga", "8f", 0.2161, 0.374, 0.3896], ["Ga", "8f", 0.2215, 0.4596, 0.8918], ["S", "8f", 0.1016, 0.044, 0.9792], ["S", "8f", 0.1039, 0.134, 0.4799], ["S", "8f", 0.1176, 0.3042, 0.4926], ["S", "8f", 0.1287, 0.2181, 0.9989], ["S", "8f", 0.137, 0.3824, 0.0101], ["S", "8f", 0.1471, 0.4593, 0.5103]], "relaxed_in": "BLYP", "starting_structure": "a calculated one from the Materials Project"}, "values": {"electronic_permittivity": 5.55, "static_permittivity": 11.0, "refractive_index": 2.356, "birefringence": 0.126, "lowest_optical_vibration_at_Γ_in_cm⁻¹": 55, "highest_vibration_at_Γ_without_the_longitudinal_shift_in_cm⁻¹": 409, "highest_vibration_at_Γ_with_the_longitudinal_shift_in_cm⁻¹": 409}, "notes_on_the_results": {"notes": ["Electronic permittivity ε∞, with the ions held: 5.64 along b, and from 5.21 to 5.80 in the plane of a and c, with a mean of 5.55. Well below the gap and above the vibrations, the mean gives a refractive index of 2.356, and the birefringence is 0.126.", "Born charges in e, as means over directions, with their range over an element's sites: Mg +2.26 to +2.74, Ga +2.49 to +2.62, S −1.95 to −1.81.", "Static permittivity, with the ions free and the cell held: 11.3 along b, and from 10.4 to 11.2 in the plane of a and c, with a mean of 11.0. Of the 5.42 that the ions add to the mean, 0.44 comes from the vibration at 256 cm⁻¹ (kinetic energy 78% S and 16% Ga). The lowest vibration that adds 0.1 or more is at 81 cm⁻¹ (70% S, 19% Mg and 11% Ga), and adds 0.34. The polar vibrations' mean frequency, weighted by what each adds and taken over inverse squares, is 162 cm⁻¹.", "Optical vibrations at Γ, without the longitudinal shift, run from 55 to 409 cm⁻¹, and number 123. The lowest one's kinetic energy is 70% Ga and 30% S, and the highest one's 77% S and 23% Ga. With the field that a long polar wave brings, the polar vibrations reach 400 cm⁻¹ at most, so the highest frequency is still the 409 of one that isn't polar."]}, "run_times": {"this_calculation": ["Our DFT code, BLYP DFPT Γ-point phonons, permittivity and Born charges with their ground state (42 atoms, 16 k-points, 16-point k-mesh for the density and further k-points of its own for the field's response): 5.1 min on 16 vCPUs (AMD EPYC)."]}}